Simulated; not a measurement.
{"property": "core-level binding energies and their shifts (XPS)", "surface": "β-Si₃N₄(0001) with 6.0 Si–H and 6.0 NH per nm²", "species": "HfCl4 (hafnium tetrachloride), adsorbed whole. Its Hf is bonded to 1 H of the surface. It accepts 1 hydrogen bond.", "structure_from": "r²SCAN+rVV10 in our DFT code relaxed it, after a search with a learned potential. It's the lowest structure found in which the adsorbate stays whole, and its reactions, which may lead lower, weren't searched for. In that functional it lies at -0.66 eV from the clean slab and the free adsorbate.", "series": ["Core levels after adsorption of the compounds MCl4 on β-Si₃N₄(0001) with 6.0 Si–H and 6.0 NH per nm², changing the central atom M", "Core levels after adsorption of HfCl4 on β-Si₃N₄(0001), changing how the surface is ended"], "slab": "The slab was cut from the bulk crystal, with five atomic planes. Its lowest layers are held at the bulk's places, and their cut bonds are capped with H. Its top was annealed with the learned potential PET-MAD-S 1.6, and r²SCAN+rVV10 then chose among several forms. Here its cell has 45 Si, 60 N, 36 H, Hf and 4 Cl in all, on 1.50 nm², which makes 0.67 of the added species per nm². The crystal's own narrow channels run straight through the slab, to its held back.", "definition": "A binding energy is the energy that takes one electron out of that atom's core shell, with the other electrons relaxed and the nuclei held, as in the main line of an X-ray photoelectron spectrum (XPS). It counts from the clean face's vacuum level, with the substrate's own lines held where they are on the clean face, as spectra are aligned in practice. A measured spectrum counts from the sample's Fermi level, and so lies several eV lower, so it's the distances between the lines here, the substrate's included, that compare with one. A shift is this line less the other, so that a positive one is a higher binding energy. Its initial-state part is the change in the depth of the shell's Kohn–Sham level without a hole, and its final-state part is the rest, which is negative where the hole is better screened. Satellites, multiplets and vibrations are left out.", "method": "Plane-wave PAW DFT in VASP 6.6.1, in r²SCAN, HSE06 and PBEsol, all on that one structure, with a cutoff of 450 eV, real-space projectors, Gaussian smearing of 0.05 eV, the Γ point, and the Coulomb kernel cut off across the vacuum. The PAW files are Si_GW, N_GW, H, Hf_sv_GW and Cl_GW. Each energy is the difference of two self-consistent total energies, with and without the hole (ΔSCF). The hole is spherical and has no spin, and the rest of the core is frozen. The runs have no spin. The electron leaves the slab. Our own classical correction turns the thin slab, with a hole in every cell, into a thick solid with one hole. It treats the hole as a charge in a layered dielectric (after Komsa and Pasquarello, Phys. Rev. Lett. 110, 095505, 2013), whose permittivity is the slab's own answer to a field in r²SCAN. With a hole the bands' fillings are held, with few or no empty bands, so VASP's warnings of too few bands and of their order are expected. The energy is minimised until a step gains under 3 meV, or for at most 16 steps (twice, if those still gain over 30), in PBEsol from the ground state's orbitals, and then in each other functional from the last one's. That aims at the state which grows out of the ground state, though where the hole pulls an empty level down, electrons can drift into it. Charges are Bader's, from critic2, and count the hole's own. They're only a rough guide to a shift, since a hole makes its atom's basin swell, and the border between two atoms of one element moves easily. So a species' gain of Bader electrons overstates what the hole draws from the slab, most of all where its atom is bonded to the surface. A bond here is a distance within about 0.4 Å of the sum of two covalent radii.", "scale": "The calculation gives only differences, so each functional is made to match one measured line of each element, which no shift depends on: Hf 4f7/2 at 14.2 eV from the Fermi level in hafnium (as given by the X-Ray Data Booklet), with HSE06 made to match r²SCAN on HfCl4 gas instead; Cl 2p3/2 at 207.39 eV in HCl gas (as given by Beach, 1985); N 1s at 405.52 eV in NH3 gas (as given by Jana and Herbert, 2023); Si 2p3/2 at 107.1 eV in SiH4 gas (our estimate from the 107.3 eV that Ozaki et al., 2016 give for Si 2p, which we take for the doublet's centre). ", "known_errors": "Our lab check was on OH, water and small molecules on oxides, half of them on TiO₂. r²SCAN missed 14 measured shifts between two lines of one element in one sample by 0.30 eV on average, or 11% of their mean size (HSE06 by 0.31 eV and PBEsol by 0.29 eV), and by 1.1 at most, and had the right sign in 14 of the 14 of 0.2 eV or more. It missed 4 distances between lines of unlike elements by 0.34 eV on average, or 0.16% (HSE06 by 0.26 eV and PBEsol by 0.53 eV), and by 0.5 at most. That met our own marks. It had no case like this one, with such a species on this sort of substrate, so these values' errors may be larger. A transition metal's own line in a compound is less sure: r²SCAN missed 6 measured shifts of Ti, Cr, Fe and Co between gases by 0.45 eV on average, or 18% (HSE06 by 0.30 eV). The scale of Hf is set in a metallic crystal, and carries over to other materials less well. On such scales r²SCAN's binding energies of gases were off from measurements by -0.1 to +0.1 eV for Sn, -1.2 to -0.3 eV for Ti, -1.1 to -0.3 eV for Cr, +0.3 to +0.4 eV for Fe and +0.2 to +0.9 eV for Co (at most 0.3%), and no other element was tested. A distance between such a line and another element's has that error too, and shifts between like compounds should be surer. On the molecules by which we chose the PAW files, r²SCAN's shifts differed on average from those of all-electron PySCF, whose whole core relaxes, by 0.04 eV for Hf (2%; 3 molecules; 0.25 eV in the final-state part alone), 0.09 eV for Cl (3%; 7 molecules; 0.03 eV in the final-state part alone), 0.04 eV for N (1%; 8 molecules; 0.02 eV in the final-state part alone) and 0.18 eV for Si (7%; 6 molecules; 0.11 eV in the final-state part alone). In tests on a few insulators and semiconductors, a line moved by 0.03 eV on average and 0.16 at most with the holes twice as far apart, at the same coverage (21 holes, in PBEsol); by 0.03 eV on average and 0.10 at most with a thicker slab (9 holes, in PBEsol); by 0.01 eV on average and 0.08 at most with a finer k-mesh (15 holes, in PBEsol); by 0.03 eV on average and 0.13 at most with a cutoff of 600 eV and exact projectors (9 holes, in r²SCAN). Between our thin slabs of one compound, the distance of the substrate's own lines from each other varies by up to about 0.4 eV (0.7 in SrTiO₃). No shift of a surface species from a free molecule was checked against measurements, and such a one also has the error of the face's vacuum level. The lines are for this coverage, and include the field of the species in the other cells. In three PBEsol tests outside metals, a quarter of the coverage moved a line by 0.14 to 0.37 eV, or 14 to 27% of the species' change to the vacuum level. A line also depends on its structure: bonds 0.02 Å shorter moved one molecule's Hf 4f by 0.22 eV.", "substrate": {"about": "Its own lines are of a hole on one atom near the clean slab's middle, which is only 3 Å under its outermost atoms, moved by their initial-state shifts to the mean of that element's atoms there.", "binding_energy_eV": {"Si 2p3/2": {"r²SCAN": 105.62, "HSE06": 105.61, "PBEsol": 105.51}, "N 1s": {"r²SCAN": 401.48, "HSE06": 401.49, "PBEsol": 401.62}}, "standard_deviation_of_those_atoms'_levels_in_r²SCAN_eV": {"Si": 0.02, "N": 0.11}, "electronic_permittivity_in_the_slab's_middle_in_r²SCAN": 4.1, "change_of_the_vacuum_level_from_the_clean_face's_in_r²SCAN_eV": 0.52}, "lines": [{"line": "Hf 4f7/2", "atom": "Hf1", "which_is": "Hf in HfCl4, bonded to H and 4 Cl", "atoms_like_it_with_itself": 1, "bond_lengths_ang": {"H": [2.27], "Cl": [2.31, 2.31, 2.31, 2.35]}, "height_over_the_clean_face's_outermost_heavy_atom_ang": 3.3, "doubt": "Its energy was slow to settle, probably as electrons drifted into a level that the hole pulls down. So every functional's value may include some or all of that transfer, and a measured line may be split, or lie higher. ", "binding_energy_eV": {"r²SCAN": 22.66, "HSE06": 22.69, "PBEsol": 22.23}, "shifts": [{"from": "free HfCl4's Hf bonded to 4 Cl", "eV": {"r²SCAN": -1.61, "HSE06": -1.58, "PBEsol": -1.66}, "initial-state_part_in_r²SCAN_eV": -0.48, "final-state_part_in_r²SCAN_eV": -1.13}], "in_r²SCAN": {"bader_charge_without_and_with_the_hole_e": [2.32, 2.29], "species'_gain_of_bader_electrons_with_the_hole": 0.17, "correction_for_the_hole's_images_already_included_eV": 2.4}}, {"line": "Cl 2p3/2", "atom": "Cl2", "which_is": "Cl in HfCl4, bonded to Hf", "atoms_like_it_with_itself": 4, "bond_lengths_ang": {"Hf": [2.31]}, "height_over_the_clean_face's_outermost_heavy_atom_ang": 2.7, "binding_energy_eV": {"r²SCAN": 204.38, "HSE06": 204.38, "PBEsol": 204.37}, "shifts": [{"from": "free HfCl4's Cl bonded to Hf", "eV": {"r²SCAN": -1.75, "HSE06": -1.77, "PBEsol": -1.77}, "initial-state_part_in_r²SCAN_eV": -0.65, "final-state_part_in_r²SCAN_eV": -1.1}], "in_r²SCAN": {"bader_charge_without_and_with_the_hole_e": [-0.58, 0.09], "species'_gain_of_bader_electrons_with_the_hole": 0.1, "range_of_the_like_atoms'_initial-state_shifts_from_this_one_eV": [-0.11, 0.2], "correction_for_the_hole's_images_already_included_eV": 2.38}}], "agreement_of_the_functionals": {"shifts_whose_sign_they_agree_on": 2, "shifts_whose_sign_they_disagree_on": 0, "their_mean_span": "0.05 eV, or 3% of the shifts' mean size"}, "structure": {"about": "In Å, with z along the outward normal. The atoms with lines are numbered, and the rest of the species and the slab's nearest atoms follow.", "cell_ang": [[13.158, 0.0, 0.0], [-6.579, 11.395, 0.0], [0.0, 0.0, 23.0]], "atoms": ["Hf1 0.00 0.00 0.00", "Cl2 0.07 2.24 -0.55", "H 0.34 -0.13 -2.24", "Cl -1.79 -1.31 -0.78", "Cl 2.08 -1.00 0.05", "Cl -0.53 0.09 2.24", "Si 1.26 -0.14 -3.45", "H -2.09 0.39 -2.68", "N 2.30 -1.49 -3.29", "H -0.51 -2.65 -2.62", "N 0.32 -0.09 -4.89", "N 2.22 1.26 -3.47", "N -1.87 1.00 -3.46", "H 2.74 1.48 -2.62", "H -3.84 -2.31 -2.63", "H -2.13 3.38 -2.27", "N -0.04 -2.91 -3.47", "H 2.14 3.71 -2.26", "Si -1.41 0.11 -4.85", "H -4.47 -0.09 -2.26", "H -2.10 -4.24 -2.25", "H 4.47 -0.45 -2.25", "Si 1.66 -3.09 -3.42", "H -0.49 4.96 -2.62"]}, "run_times": ["the ground state of a slab in VASP, in PBEsol and then r²SCAN and then HSE06, with its answer to a field (146 atoms): 1,210 s on 16 vCPUs (AMD EPYC).", "a core hole of a slab in VASP, in PBEsol and then r²SCAN and then HSE06, 2 runs (146 atoms): 939 to 1,053 s each on 16 vCPUs (AMD EPYC)."]}